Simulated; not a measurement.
{"formula": "C36H22F10", "space_group": "P-1", "property": "effective masses", "method": {"name": "r²SCAN+rVV10 without spin–orbit coupling or phonons, as the bare bands' conductivity masses, averaged over each edge's carriers at 300 K", "program": "The DFT code and BoltzTraP2 26.3.1"}, "notes": ["A carrier's mass is the harmonic mean over directions.", "The distance to the next band is the least at one k-point, among the states within 0.1 eV of the edge.", "Values are capped at 50 mₑ. A heavier mass is only rough, and the interpolation's noise can make it far too light.", "Coordinates of k are in the reciprocal axes of the conventional cell."], "caution": "Some of these results are doubtful; see the notes after them.", "structure": {"cell": {"a": 5.911, "b": 8.269, "c": 13.903, "alpha": 82.63, "beta": 86.45, "gamma": 84.49}, "sites": [["C", "2i", 0.0045, 0.0106, 0.2777], ["C", "2i", 0.0158, 0.507, 0.2744], ["C", "2i", 0.0221, 0.3759, 0.1263], ["C", "2i", 0.0266, 0.8823, 0.1294], ["C", "2i", 0.1004, 0.0464, 0.3653], ["C", "2i", 0.1147, 0.5467, 0.3598], ["C", "2i", 0.122, 0.4046, 0.2089], ["C", "2i", 0.1234, 0.9109, 0.2131], ["C", "2i", 0.1933, 0.5515, 0.8946], ["C", "2i", 0.1916, 0.0483, 0.8923], ["C", "2i", 0.1995, 0.4189, 0.7511], ["C", "2i", 0.2148, 0.9203, 0.7455], ["C", "2i", 0.3035, 0.4465, 0.8331], ["C", "2i", 0.3119, 0.9496, 0.8293], ["C", "2i", 0.3053, 0.985, 0.3993], ["C", "2i", 0.3118, 0.4787, 0.3989], ["C", "2i", 0.3959, 0.0298, 0.4838], ["C", "2i", 0.3995, 0.532, 0.4813], ["H", "2i", -0.0036, 0.1323, 0.4065], ["H", "2i", 0.0185, 0.6432, 0.3951], ["H", "2i", 0.1211, 0.8053, 0.0804], ["H", "2i", 0.2665, 0.0708, 0.9579], ["H", "2i", 0.293, 0.8558, 0.2284], ["H", "2i", 0.3089, 0.8428, 0.6965], ["H", "2i", 0.2925, 0.1174, 0.5241], ["H", "2i", 0.3015, 0.6306, 0.5147], ["H", "2i", 0.4119, 0.3801, 0.3673], ["H", "2i", 0.4121, 0.8977, 0.3605], ["H", "2i", 0.4814, 0.8953, 0.8457], ["F", "2i", 0.1307, 0.276, 0.0673], ["F", "2i", 0.2929, 0.5836, 0.9722], ["F", "2i", 0.3085, 0.312, 0.6961], ["F", "2i", 0.3303, 0.3305, 0.2238], ["F", "2i", 0.507, 0.3709, 0.8542]], "relaxed_in": "r²SCAN+rVV10", "starting_structure": "a measured one from the Crystallography Open Database"}, "values": {"electron_mass_mₑ": 2.7, "electron_masses_by_direction_mₑ": {"at 16° from a": 1.3, "at 9° from [10−1]": 4.3, "at 8° from the normal to the ac plane": 8.1}, "electron_density_of_states_mass_mₑ": 2.5, "effective_density_of_conduction_states_at_300_K_per_cm3": 1e+20, "conduction_bottom_at": "zone-boundary point k = (0.5, 0, 0.5)", "distance_to_the_next_conduction_band_eV": 0.25, "hole_mass_mₑ": 5.5, "hole_masses_by_direction_mₑ": {"at 7° from [101]": 2.1, "at 30° from the normal to the bc plane": 17, "normal to the ac plane": "over 50"}, "hole_density_of_states_mass_mₑ": 7.4, "effective_density_of_valence_states_at_300_K_per_cm3": 5e+20, "valence_top_at": "zone-boundary point k = (0.5, 0, 0.5)", "distance_to_the_next_valence_band_eV": 0.26}, "ground_state": {"method": "r²SCAN+rVV10", "program": "dft", "energy_above_hull_meV_per_atom": 292, "magnetic_order": "none"}, "notes_on_the_results": {"notes": ["Holes, whose edge lies at the zone-boundary point k = (0.5, 0, 0.5): 2.08 mₑ at 7° from [101], 17.4 at 30° from the normal to the bc plane and 240 normal to the ac plane, with a harmonic mean of 5.54. Their density-of-states mass, with all bands and valleys, is 7.37 mₑ. At the edge's own wavevector, the next band lies 0.33 eV lower. Among the states within 0.1 eV of the edge, that vertical distance falls to about 0.26 eV.", "The remaining notes are on the crystal's structure and ground state.", "Its volume ends 6% smaller than in the measured structure from which it began. The calculation leaves out thermal and zero-point expansion.", "In our tests on crystals of molecules, so narrow a gap in r²SCAN+rVV10 was typically 25 to 40% narrower than HSE06's, which may itself be too narrow."], "on_the_method": {"known_error": "We have no test on crystals of molecules or on bands as narrow as its holes', whose masses depend strongly on the functional, and whose real carriers often hop as small polarons."}}, "run_times": {"this_property": ["r²SCAN+rVV10 single point with band energies, 5 runs (68 atoms, 18 k-points): from 30 s (bands at 50 k-points) to 2.5 min (bands at 297 k-points) on 16 vCPUs (Intel Xeon), summing to 8.3 min.", "BoltzTraP2, band interpolation and Boltzmann transport (68 atoms, 4 bands, 577 irreducible k-points): 4 s on 4 vCPUs (Intel Xeon).", "Together these used 2.2 vCPU-hours."]}}